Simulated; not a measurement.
{"material": "amorphous Si₀.₉Mg₀.₁O₁.₉ on InSb", "family": "amorphous insulators on silicon, germanium and other cubic channels", "design": {"channel": "InSb", "host": "Si", "guest": "Mg", "share": 0.1, "nitrogen": 0}, "what": "one periodic stack of amorphous Si₀.₉Mg₀.₁O₁.₉ and InSb(001), with two interfaces", "formula": "In48Mg7O145Sb40Si63", "method": "A stack is periodic, with two abrupt interfaces on InSb(001), and has no native oxide, interlayer, hydrogen or fixed charge. Both of the channel's faces end in In. The insulator has just enough extra anions to take the electrons of the faces' cut bonds. The insulator was melted and quenched between the faces by the learned potential PET-MAD, with every mass set to 25 u, under restraints that keep the channel whole, its back bonds free of anions, the anions apart and the film unpolarised. Then r²SCAN relaxed it for up to about eight steps at one k-point, with the channel's inner planes held, and lined up the two sides by the potentials at their atoms. The insulator's edges are medians over 6 cells of the glass alone, which PET-MAD quenched and r²SCAN relaxed. They are from PBE0 with 1/ε∞ of exact exchange, in one snapshot of PET-MAD's zero-point and 300 K vibrations. The channel's edges are HSE06's at r²SCAN's lattice, with the valence edge raised as spin–orbit coupling raises r²SCAN's. The code is our DFT code, but for the channel's lattice and spin–orbit shift and the glass's ε∞, which are VASP's.", "check_against_measurements": {"summary": "This method failed its check, against internal photoemission from one group on 12 channels and photoemission from seven groups on silicon. Between channels, a change in the insulator's conduction edge over the channel's valence edge was 0.68 eV off (root mean square), where 0.5 was allowed and predicting no change gives 0.70. A change of insulator was 0.69 eV off for electrons, against 0.64, and 0.87 for holes, against 0.92. Without silica, both were about twice as far off as predicting no change. Against internal photoemission, the conduction edges of insulators other than silica lay 0.5 eV too low on silicon, on average, and 0.5 eV too high on germanium. Barriers for holes were 0.7 eV too high on average, and Al₂O₃'s and HfO₂'s on silicon 0.9 to 2.3 eV too high. Nine of the alloy channels weren't compared, SiGe among them. The channel's gap, which the barrier for electrons subtracts, is unchecked, as are the density, the permittivity and the bonds.", "properties": {}}, "caveats": ["The potential feels no long-range field, and it sets where the ions near the interface end up, and so the interface's dipole. Melting eight pairs again in r²SCAN moved their mean barriers by up to 0.7 eV, and the standard errors leave that out.", "A stack has a gap if r²SCAN gives it over 0.3 eV at its one k-point. The others are averaged in, and the mean is unsound if they are the majority.", "By our own rule, a cell is partly crystallised if its cations' strongest Bragg peak is over half a perfect crystal's. Glassy ones have 0.15 to 0.4 of it, and some lie between.", "The hybrid's gaps of these glasses can miss those of real films by about 2 eV either way. Silica's is 9.9 eV against a measured 8.9 (Afanas'ev and Stesmans, 2000)."], "caution": "Some of these results are doubtful; see the notes after them.", "this_stack": {"electron_barrier_ev": 4.185, "hole_barrier_ev": 4.668, "r2scan_gap_at_one_k_point_ev": 1.059}, "mean_of_all_stacks": {"electron_barrier_ev": 4.613, "hole_barrier_ev": 4.239, "percent_with_a_gap": 90.0}, "partly_crystallised": false, "strongest_bragg_peak_of_the_cations": 0.134, "mean_atom_of_the_channel_faces": {"bonds_to_insulator_anions": 2.25, "bonds_to_insulator_cations": 0.0, "bonds_along_the_face": 0.0, "share_with_under_four_bonds": 0.062}, "largest_force_left_ev_angstrom": 0.144, "quench_ps": 13.8, "structure_from_learned_potential": {"lattice_angstrom": [[13.113, 0.0, 0.0], [0.0, 13.113, 0.0], [0.0, 0.0, 36.46]], "sites_fractional": [["In", 0.9829, 0.9742, 0.4273], ["In", 0.2968, 0.3166, 0.462], ["In", 0.025, 0.5, 0.4404], ["In", 0.3212, 0.7676, 0.4576], ["In", 0.5038, 0.0144, 0.4392], ["In", 0.7029, 0.2433, 0.46], ["In", 0.507, 0.5037, 0.4353], ["In", 0.7292, 0.7208, 0.4501], ["Sb", 0.1501, 0.3645, 0.4031], ["Sb", 0.3576, 0.1388, 0.4064], ["Sb", 0.1511, 0.8642, 0.4041], ["Sb", 0.3795, 0.6411, 0.3985], ["Sb", 0.6264, 0.3591, 0.3996], ["Sb", 0.8609, 0.1376, 0.4063], ["Sb", 0.6375, 0.8745, 0.405], ["Sb", 0.8746, 0.6195, 0.4047], ["In", 0.0005, 0.247, 0.3609], ["In", 0.2519, 0.0033, 0.3591], ["In", 0.006, 0.7528, 0.3612], ["In", 0.2518, 0.5041, 0.3584], ["In", 0.49, 0.2398, 0.3583], ["In", 0.7571, 0.0054, 0.3588], ["In", 0.5103, 0.7616, 0.3575], ["In", 0.7512, 0.4977, 0.3592], ["Sb", 0.125, 0.125, 0.3147], ["Sb", 0.375, 0.375, 0.3147], ["Sb", 0.125, 0.625, 0.3147], ["Sb", 0.375, 0.875, 0.3147], ["Sb", 0.625, 0.125, 0.3147], ["Sb", 0.875, 0.375, 0.3147], ["Sb", 0.625, 0.625, 0.3147], ["Sb", 0.875, 0.875, 0.3147], ["In", 0.0, 0.0, 0.2697], ["In", 0.25, 0.25, 0.2697], ["In", 0.0, 0.5, 0.2697], ["In", 0.25, 0.75, 0.2697], ["In", 0.5, 0.0, 0.2697], ["In", 0.75, 0.25, 0.2697], ["In", 0.5, 0.5, 0.2697], ["In", 0.75, 0.75, 0.2697], ["Sb", 0.125, 0.375, 0.2248], ["Sb", 0.375, 0.125, 0.2248], ["Sb", 0.125, 0.875, 0.2248], ["Sb", 0.375, 0.625, 0.2248], ["Sb", 0.625, 0.375, 0.2248], ["Sb", 0.875, 0.125, 0.2248], ["Sb", 0.625, 0.875, 0.2248], ["Sb", 0.875, 0.625, 0.2248], ["In", 0.0, 0.25, 0.1798], ["In", 0.25, 0.0, 0.1798], ["In", 0.0, 0.75, 0.1798], ["In", 0.25, 0.5, 0.1798], ["In", 0.5, 0.25, 0.1798], ["In", 0.75, 0.0, 0.1798], ["In", 0.5, 0.75, 0.1798], ["In", 0.75, 0.5, 0.1798], ["Sb", 0.125, 0.125, 0.1349], ["Sb", 0.375, 0.375, 0.1349], ["Sb", 0.125, 0.625, 0.1349], ["Sb", 0.375, 0.875, 0.1349], ["Sb", 0.625, 0.125, 0.1349], ["Sb", 0.875, 0.375, 0.1349], ["Sb", 0.625, 0.625, 0.1349], ["Sb", 0.875, 0.875, 0.1349], ["In", 0.0013, 0.9991, 0.0901], ["In", 0.245, 0.2572, 0.0881], ["In", 0.0113, 0.4883, 0.0858], ["In", 0.2413, 0.7564, 0.0876], ["In", 0.4986, 0.9981, 0.0932], ["In", 0.7383, 0.2661, 0.0886], ["In", 0.5094, 0.4885, 0.0911], ["In", 0.7612, 0.7388, 0.0942], ["Sb", 0.1439, 0.3772, 0.0335], ["Sb", 0.355, 0.1, 0.05], ["Sb", 0.1209, 0.8849, 0.04], ["Sb", 0.3813, 0.6163, 0.0497], ["Sb", 0.5987, 0.3599, 0.0402], ["Sb", 0.8724, 0.1313, 0.0503], ["Sb", 0.6245, 0.8601, 0.0563], ["Sb", 0.8698, 0.6176, 0.0465], ["In", 0.0162, 0.2213, 0.0017], ["In", 0.241, 0.0124, 0.9867], ["In", 0.9529, 0.7811, 0.0081], ["In", 0.3352, 0.5092, 0.9864], ["In", 0.4879, 0.16, 0.9971], ["In", 0.7358, 0.9967, 0.0167], ["In", 0.5309, 0.7226, 0.0093], ["In", 0.7259, 0.5042, 0.0042], ["O", 0.9944, 0.1781, 0.6313], ["Si", 0.1827, 0.1354, 0.6923], ["Si", 0.7417, 0.9612, 0.8345], ["O", 0.6695, 0.3618, 0.5639], ["O", 0.3856, 0.6026, 0.871], ["Si", 0.7126, 0.4143, 0.527], ["Si", 0.3051, 0.6141, 0.8383], ["O", 0.5838, 0.0959, 0.9116], ["O", 0.3536, 0.5754, 0.7999], ["O", 0.4193, 0.3963, 0.9661], ["O", 0.4389, 0.3394, 0.6653], ["O", 0.7041, 0.0589, 0.8573], ["O", 0.8598, 0.7165, 0.8511], ["Si", 0.0869, 0.5221, 0.8323], ["O", 0.6052, 0.4582, 0.6539], ["O", 0.1358, 0.8855, 0.6375], ["O", 0.9223, 0.2433, 0.9583], ["O", 0.7951, 0.7594, 0.4986], ["O", 0.2147, 0.1983, 0.9223], ["Si", 0.3825, 0.0396, 0.8494], ["O", 0.8381, 0.8231, 0.7735], ["O", 0.4992, 0.9281, 0.9324], ["Si", 0.5122, 0.9418, 0.7107], ["O", 0.9027, 0.8661, 0.454], ["O", 0.8468, 0.2358, 0.4845], ["O", 0.3899, 0.7723, 0.9107], ["O", 0.6492, 0.6522, 0.9766], ["O", 0.4441, 0.0558, 0.5163], ["Si", 0.6473, 0.063, 0.7671], ["O", 0.7335, 0.1125, 0.7389], ["O", 0.7275, 0.1662, 0.6644], ["O", 0.1266, 0.5919, 0.468], ["Si", 0.3343, 0.1656, 0.9211], ["Si", 0.5716, 0.4069, 0.7557], ["O", 0.1939, 0.5493, 0.5986], ["O", 0.5329, 0.2223, 0.5434], ["O", 0.5297, 0.8225, 0.7123], ["O", 0.4962, 0.5285, 0.5212], ["O", 0.1924, 0.2472, 0.792], ["Mg", 0.2203, 0.7996, 0.5453], ["Si", 0.7131, 0.1386, 0.6208], ["O", 0.0726, 0.3073, 0.8924], ["O", 0.6934, 0.5366, 0.5289], ["O", 0.1628, 0.9056, 0.8467], ["O", 0.7145, 0.7089, 0.9066], ["O", 0.471, 0.4812, 0.7513], ["O", 0.3569, 0.119, 0.9615], ["Si", 0.8785, 0.731, 0.6726], ["O", 0.6652, 0.7255, 0.7516], ["O", 0.1268, 0.9073, 0.5519], ["Si", 0.9071, 0.3173, 0.508], ["Si", 0.973, 0.1027, 0.6668], ["O", 0.7035, 0.9433, 0.932], ["Mg", 0.9338, 0.1472, 0.7556], ["Si", 0.8608, 0.348, 0.9517], ["Si", 0.7872, 0.7743, 0.8796], ["Si", 0.3791, 0.543, 0.5062], ["Si", 0.3918, 0.8277, 0.5868], ["O", 0.4119, 0.2402, 0.4865], ["O", 0.2933, 0.9186, 0.9468], ["Mg", 0.8214, 0.4788, 0.7514], ["Si", 0.1199, 0.1954, 0.894], ["O", 0.6044, 0.043, 0.9822], ["O", 0.3472, 0.0814, 0.8887], ["Si", 0.5946, 0.7955, 0.5545], ["Si", 0.8032, 0.3794, 0.836], ["O", 0.8353, 0.3998, 0.5277], ["Si", 0.5711, 0.5786, 0.6546], ["O", 0.7498, 0.9788, 0.6857], ["Si", 0.0076, 0.8054, 0.9225], ["O", 0.071, 0.6967, 0.6206], ["O", 0.7, 0.5202, 0.9294], ["O", 0.5301, 0.6313, 0.9184], ["O", 0.7193, 0.4236, 0.8657], ["O", 0.076, 0.0783, 0.6893], ["Mg", 0.0131, 0.7514, 0.839], ["O", 0.5652, 0.6352, 0.6932], ["O", 0.0528, 0.7594, 0.8872], ["O", 0.9343, 0.898, 0.5251], ["O", 0.2716, 0.0788, 0.6657], ["Si", 0.0869, 0.3527, 0.5173], ["O", 0.9286, 0.4195, 0.9241], ["O", 0.4527, 0.539, 0.6368], ["O", 0.1072, 0.5756, 0.7161], ["Si", 0.4924, 0.1687, 0.506], ["O", 0.6063, 0.1605, 0.7885], ["O", 0.2298, 0.8796, 0.7873], ["O", 0.5596, 0.0071, 0.7437], ["O", 0.39, 0.9645, 0.7097], ["Si", 0.0014, 0.5323, 0.6956], ["Si", 0.4425, 0.2833, 0.7054], ["O", 0.4381, 0.1597, 0.6988], ["O", 0.9989, 0.262, 0.772], ["O", 0.5847, 0.1363, 0.4763], ["O", 0.9999, 0.2766, 0.535], ["O", 0.5898, 0.7092, 0.5236], ["Si", 0.2008, 0.1426, 0.8142], ["O", 0.8888, 0.0271, 0.9411], ["O", 0.5949, 0.2285, 0.8551], ["O", 0.0273, 0.6192, 0.8151], ["O", 0.8999, 0.3346, 0.8584], ["O", 0.7528, 0.329, 0.9294], ["O", 0.6773, 0.4547, 0.7456], ["O", 0.3166, 0.0975, 0.8172], ["O", 0.3098, 0.7347, 0.5873], ["O", 0.0781, 0.0791, 0.9754], ["O", 0.2989, 0.5132, 0.5392], ["O", 0.1067, 0.4503, 0.5437], ["O", 0.3369, 0.3102, 0.7257], ["O", 0.3738, 0.4625, 0.4712], ["Si", 0.1284, 0.9355, 0.8046], ["Si", 0.2691, 0.8533, 0.8302], ["O", 0.5555, 0.9839, 0.6721], ["O", 0.8278, 0.8816, 0.9844], ["O", 0.8632, 0.9583, 0.8263], ["Si", 0.6635, 0.9511, 0.6547], ["O", 0.3661, 0.8773, 0.5445], ["O", 0.4069, 0.2618, 0.9124], ["O", 0.2438, 0.4454, 0.6862], ["O", 0.024, 0.4916, 0.8688], ["Si", 0.0398, 0.8179, 0.6294], ["O", 0.8044, 0.765, 0.7055], ["O", 0.9364, 0.452, 0.717], ["Si", 0.0096, 0.9234, 0.5598], ["O", 0.427, 0.8042, 0.9819], ["O", 0.7176, 0.8579, 0.8577], ["O", 0.7491, 0.2855, 0.8135], ["O", 0.9302, 0.6276, 0.6849], ["Si", 0.3989, 0.8569, 0.9437], ["O", 0.2022, 0.5507, 0.8442], ["O", 0.5634, 0.9001, 0.5324], ["Si", 0.7892, 0.7329, 0.7483], ["O", 0.6229, 0.21, 0.6066], ["Si", 0.6825, 0.4107, 0.908], ["O", 0.6588, 0.3673, 0.4913], ["O", 0.4719, 0.6792, 0.7557], ["Si", 0.1238, 0.5941, 0.6336], ["Si", 0.2264, 0.3448, 0.7107], ["O", 0.9223, 0.0066, 0.7583], ["O", 0.4963, 0.3622, 0.5979], ["O", 0.9643, 0.8153, 0.6647], ["O", 0.8663, 0.8411, 0.9108], ["O", 0.9798, 0.0438, 0.5706], ["Si", 0.2217, 0.5601, 0.7013], ["Si", 0.5945, 0.0012, 0.94], ["O", 0.9892, 0.7348, 0.9569], ["O", 0.5044, 0.0538, 0.8457], ["Si", 0.9066, 0.9187, 0.7865], ["Mg", 0.2563, 0.9534, 0.6365], ["Si", 0.5951, 0.1105, 0.8682], ["Si", 0.772, 0.0956, 0.6974], ["O", 0.251, 0.1093, 0.7288], ["Si", 0.1848, 0.5398, 0.5535], ["O", 0.6994, 0.7848, 0.5778], ["O", 0.124, 0.0557, 0.7956], ["O", 0.3351, 0.5964, 0.9412], ["O", 0.893, 0.1339, 0.6997], ["O", 0.3792, 0.9113, 0.6171], ["Mg", 0.3292, 0.6155, 0.6183], ["O", 0.4246, 0.8948, 0.4751], ["O", 0.3674, 0.6592, 0.495], ["Si", 0.4498, 0.9325, 0.5174], ["O", 0.5048, 0.7785, 0.5845], ["Si", 0.4012, 0.5792, 0.7598], ["O", 0.0882, 0.4219, 0.8063], ["Si", 0.6459, 0.6318, 0.9321], ["O", 0.3109, 0.5929, 0.7287], ["O", 0.9977, 0.3895, 0.4851], ["O", 0.8376, 0.6288, 0.7623], ["Si", 0.4968, 0.414, 0.6379], ["O", 0.6295, 0.6444, 0.6243], ["O", 0.5645, 0.3548, 0.7967], ["O", 0.277, 0.7339, 0.8348], ["Si", 0.4074, 0.6494, 0.9118], ["Si", 0.8207, 0.9244, 0.9428], ["O", 0.0389, 0.1081, 0.9051], ["O", 0.8167, 0.1511, 0.5964], ["O", 0.8152, 0.7124, 0.6344], ["Si", 0.7044, 0.7436, 0.6199], ["O", 0.366, 0.9175, 0.8436], ["Si", 0.5619, 0.7134, 0.7288], ["O", 0.1908, 0.7794, 0.4906], ["Si", 0.6278, 0.2609, 0.8137], ["Si", 0.1099, 0.6856, 0.4953], ["O", 0.6612, 0.8325, 0.646], ["O", 0.5431, 0.3124, 0.727], ["Si", 0.0996, 0.3248, 0.7795], ["Si", 0.3493, 0.0772, 0.7035], ["O", 0.6815, 0.0189, 0.6182], ["Si", 0.9814, 0.3874, 0.8862], ["O", 0.9152, 0.0198, 0.6407], ["O", 0.0213, 0.871, 0.7987], ["O", 0.5616, 0.3893, 0.9106], ["O", 0.6906, 0.9746, 0.7938], ["Si", 0.0142, 0.0369, 0.9397], ["Si", 0.4855, 0.3282, 0.9384], ["Mg", 0.8762, 0.6051, 0.8138], ["O", 0.1868, 0.3053, 0.5013], ["O", 0.048, 0.9185, 0.9336], ["O", 0.8361, 0.4657, 0.8074], ["O", 0.8422, 0.41, 0.989], ["O", 0.1776, 0.255, 0.6845], ["O", 0.1483, 0.3732, 0.742], ["O", 0.6114, 0.6026, 0.4656], ["Si", 0.5788, 0.2884, 0.5766], ["O", 0.9936, 0.7238, 0.4954], ["O", 0.2262, 0.6217, 0.6605], ["Si", 0.927, 0.0984, 0.6045], ["O", 0.1437, 0.6494, 0.5382], ["Si", 0.5977, 0.5935, 0.5105], ["Si", 0.9052, 0.8136, 0.4945], ["O", 0.9733, 0.8514, 0.5938], ["O", 0.1603, 0.1623, 0.8546], ["O", 0.5567, 0.254, 0.9625], ["O", 0.0541, 0.5098, 0.6533]]}, "structure_after_r2scan": {"lattice_angstrom": [[13.113, 0.0, 0.0], [0.0, 13.113, 0.0], [0.0, 0.0, 36.46]], "sites_fractional": [["In", 0.9845, 0.9817, 0.4289], ["In", 0.2771, 0.3352, 0.466], ["In", 0.0204, 0.5119, 0.442], ["In", 0.3062, 0.776, 0.4585], ["In", 0.4967, 0.0174, 0.4386], ["In", 0.6865, 0.26, 0.4623], ["In", 0.5064, 0.5062, 0.4429], ["In", 0.7229, 0.7316, 0.4555], ["Sb", 0.145, 0.3749, 0.4047], ["Sb", 0.3482, 0.1387, 0.4068], ["Sb", 0.1477, 0.8667, 0.4044], ["Sb", 0.3834, 0.6428, 0.4026], ["Sb", 0.6159, 0.3651, 0.4006], ["Sb", 0.86, 0.1425, 0.4092], ["Sb", 0.6355, 0.8796, 0.4068], ["Sb", 0.8651, 0.6254, 0.4079], ["In", 0.9983, 0.2451, 0.3613], ["In", 0.2533, 0.0021, 0.3582], ["In", 0.0016, 0.7504, 0.3617], ["In", 0.2571, 0.509, 0.3593], ["In", 0.4851, 0.2359, 0.3587], ["In", 0.7605, 0.0084, 0.3597], ["In", 0.5103, 0.7618, 0.3584], ["In", 0.75, 0.4981, 0.3599], ["Sb", 0.125, 0.125, 0.3147], ["Sb", 0.375, 0.375, 0.3147], ["Sb", 0.125, 0.625, 0.3147], ["Sb", 0.375, 0.875, 0.3147], ["Sb", 0.625, 0.125, 0.3147], ["Sb", 0.875, 0.375, 0.3147], ["Sb", 0.625, 0.625, 0.3147], ["Sb", 0.875, 0.875, 0.3147], ["In", 0.0, 0.0, 0.2697], ["In", 0.25, 0.25, 0.2697], ["In", 0.0, 0.5, 0.2697], ["In", 0.25, 0.75, 0.2697], ["In", 0.5, 0.0, 0.2697], ["In", 0.75, 0.25, 0.2697], ["In", 0.5, 0.5, 0.2697], ["In", 0.75, 0.75, 0.2697], ["Sb", 0.125, 0.375, 0.2248], ["Sb", 0.375, 0.125, 0.2248], ["Sb", 0.125, 0.875, 0.2248], ["Sb", 0.375, 0.625, 0.2248], ["Sb", 0.625, 0.375, 0.2248], ["Sb", 0.875, 0.125, 0.2248], ["Sb", 0.625, 0.875, 0.2248], ["Sb", 0.875, 0.625, 0.2248], ["In", 0.0, 0.25, 0.1798], ["In", 0.25, 0.0, 0.1798], ["In", 0.0, 0.75, 0.1798], ["In", 0.25, 0.5, 0.1798], ["In", 0.5, 0.25, 0.1798], ["In", 0.75, 0.0, 0.1798], ["In", 0.5, 0.75, 0.1798], ["In", 0.75, 0.5, 0.1798], ["Sb", 0.125, 0.125, 0.1349], ["Sb", 0.375, 0.375, 0.1349], ["Sb", 0.125, 0.625, 0.1349], ["Sb", 0.375, 0.875, 0.1349], ["Sb", 0.625, 0.125, 0.1349], ["Sb", 0.875, 0.375, 0.1349], ["Sb", 0.625, 0.625, 0.1349], ["Sb", 0.875, 0.875, 0.1349], ["In", 0.9985, 0.0003, 0.0895], ["In", 0.2436, 0.2592, 0.0871], ["In", 0.008, 0.4916, 0.0852], ["In", 0.242, 0.7553, 0.0868], ["In", 0.4961, 0.0001, 0.0928], ["In", 0.7365, 0.2672, 0.0886], ["In", 0.5058, 0.491, 0.0911], ["In", 0.7579, 0.7427, 0.0939], ["Sb", 0.1356, 0.3758, 0.0317], ["Sb", 0.3456, 0.0961, 0.0503], ["Sb", 0.113, 0.8806, 0.039], ["Sb", 0.3721, 0.6104, 0.048], ["Sb", 0.5924, 0.3579, 0.0404], ["Sb", 0.8637, 0.1281, 0.0489], ["Sb", 0.6155, 0.8567, 0.0548], ["Sb", 0.8631, 0.6183, 0.0456], ["In", 0.0008, 0.222, 0.9995], ["In", 0.2253, 0.011, 0.9871], ["In", 0.9448, 0.779, 0.0052], ["In", 0.3074, 0.4997, 0.9855], ["In", 0.4704, 0.1582, 0.9955], ["In", 0.7244, 0.9953, 0.0152], ["In", 0.5185, 0.7185, 0.0078], ["In", 0.7137, 0.5082, 0.0055], ["O", 0.9637, 0.1928, 0.6317], ["Si", 0.1588, 0.1473, 0.6864], ["Si", 0.7212, 0.9617, 0.8319], ["O", 0.6628, 0.3586, 0.564], ["O", 0.355, 0.6009, 0.8737], ["Si", 0.6976, 0.4285, 0.5295], ["Si", 0.2885, 0.6122, 0.8372], ["O", 0.5737, 0.0988, 0.9116], ["O", 0.3461, 0.5611, 0.8023], ["O", 0.3856, 0.3946, 0.9578], ["O", 0.4228, 0.3454, 0.6628], ["O", 0.6863, 0.059, 0.8554], ["O", 0.8368, 0.7118, 0.8505], ["Si", 0.066, 0.521, 0.8289], ["O", 0.5897, 0.4643, 0.6547], ["O", 0.1035, 0.9162, 0.6441], ["O", 0.9033, 0.2462, 0.9573], ["O", 0.7892, 0.7804, 0.5035], ["O", 0.1976, 0.1968, 0.9196], ["Si", 0.3646, 0.0367, 0.8482], ["O", 0.8239, 0.8187, 0.7739], ["O", 0.4818, 0.9343, 0.9316], ["Si", 0.4793, 0.9394, 0.71], ["O", 0.8988, 0.8774, 0.4563], ["O", 0.8296, 0.2537, 0.4872], ["O", 0.3759, 0.7743, 0.9109], ["O", 0.6342, 0.6437, 0.9748], ["O", 0.4304, 0.0658, 0.5174], ["Si", 0.6144, 0.0575, 0.7661], ["O", 0.6928, 0.1102, 0.7366], ["O", 0.7005, 0.1668, 0.6627], ["O", 0.1226, 0.5997, 0.472], ["Si", 0.3155, 0.1584, 0.919], ["Si", 0.5524, 0.3962, 0.7522], ["O", 0.1779, 0.569, 0.6017], ["O", 0.51, 0.2399, 0.5411], ["O", 0.4871, 0.8187, 0.714], ["O", 0.4775, 0.5442, 0.5265], ["O", 0.1808, 0.2477, 0.7896], ["Mg", 0.2149, 0.8093, 0.5465], ["Si", 0.6871, 0.1359, 0.6194], ["O", 0.0516, 0.3039, 0.8927], ["O", 0.6723, 0.5479, 0.5376], ["O", 0.1544, 0.9065, 0.8438], ["O", 0.6922, 0.7118, 0.9059], ["O", 0.4524, 0.4717, 0.7488], ["O", 0.3359, 0.1189, 0.9607], ["Si", 0.8607, 0.7366, 0.6745], ["O", 0.641, 0.7448, 0.7519], ["O", 0.1312, 0.9287, 0.5654], ["Si", 0.892, 0.3356, 0.5098], ["Si", 0.9431, 0.1184, 0.6674], ["O", 0.6872, 0.9406, 0.9324], ["Mg", 0.9563, 0.1326, 0.749], ["Si", 0.8405, 0.3496, 0.9494], ["Si", 0.7665, 0.7741, 0.8786], ["Si", 0.3618, 0.5575, 0.5102], ["Si", 0.3774, 0.8508, 0.5893], ["O", 0.39, 0.243, 0.4838], ["O", 0.2778, 0.9154, 0.9481], ["Mg", 0.799, 0.4766, 0.7493], ["Si", 0.1016, 0.1931, 0.892], ["O", 0.5902, 0.0448, 0.9817], ["O", 0.3228, 0.0694, 0.888], ["Si", 0.5817, 0.8147, 0.5593], ["Si", 0.7844, 0.3706, 0.8331], ["O", 0.821, 0.4214, 0.5281], ["Si", 0.5558, 0.5844, 0.6553], ["O", 0.7335, 0.982, 0.685], ["Si", 0.991, 0.8037, 0.9196], ["O", 0.0602, 0.7185, 0.6272], ["O", 0.6813, 0.5192, 0.9237], ["O", 0.5092, 0.6285, 0.9182], ["O", 0.701, 0.4147, 0.8627], ["O", 0.0438, 0.1071, 0.6931], ["Mg", 0.986, 0.7471, 0.8359], ["O", 0.5512, 0.6404, 0.6941], ["O", 0.0341, 0.7635, 0.883], ["O", 0.9543, 0.9052, 0.5252], ["O", 0.2351, 0.0866, 0.6567], ["Si", 0.0704, 0.3684, 0.5215], ["O", 0.906, 0.4194, 0.9205], ["O", 0.4376, 0.5468, 0.6375], ["O", 0.0959, 0.5758, 0.7193], ["Si", 0.4741, 0.1785, 0.5046], ["O", 0.5774, 0.1538, 0.7891], ["O", 0.2118, 0.8783, 0.7834], ["O", 0.5213, 0.0017, 0.745], ["O", 0.3604, 0.9659, 0.7027], ["Si", 0.9889, 0.5428, 0.6976], ["Si", 0.4228, 0.2781, 0.7006], ["O", 0.4119, 0.1583, 0.6886], ["O", 0.9892, 0.258, 0.7687], ["O", 0.5704, 0.1485, 0.4771], ["O", 0.9807, 0.294, 0.5384], ["O", 0.5667, 0.7212, 0.5318], ["Si", 0.1845, 0.1433, 0.8122], ["O", 0.8723, 0.026, 0.9399], ["O", 0.5786, 0.2291, 0.8543], ["O", 0.9992, 0.6145, 0.8127], ["O", 0.8827, 0.3288, 0.8555], ["O", 0.7316, 0.3276, 0.9282], ["O", 0.6578, 0.4439, 0.7417], ["O", 0.2992, 0.0979, 0.8167], ["O", 0.3036, 0.7504, 0.5901], ["O", 0.0605, 0.0776, 0.974], ["O", 0.2817, 0.5257, 0.5433], ["O", 0.087, 0.4664, 0.5482], ["O", 0.3194, 0.3072, 0.7219], ["O", 0.362, 0.4749, 0.4762], ["Si", 0.113, 0.9346, 0.8024], ["Si", 0.2573, 0.8518, 0.8254], ["O", 0.5375, 0.9774, 0.6736], ["O", 0.817, 0.8789, 0.9831], ["O", 0.8426, 0.9625, 0.823], ["Si", 0.6457, 0.9492, 0.6558], ["O", 0.3571, 0.8875, 0.545], ["O", 0.394, 0.2486, 0.9087], ["O", 0.233, 0.4545, 0.6853], ["O", 0.0086, 0.4858, 0.8661], ["Si", 0.0182, 0.8372, 0.6339], ["O", 0.7804, 0.7632, 0.706], ["O", 0.9181, 0.4623, 0.7162], ["Si", 0.0072, 0.9359, 0.5637], ["O", 0.4201, 0.8097, 0.982], ["O", 0.7007, 0.8592, 0.8561], ["O", 0.73, 0.2767, 0.811], ["O", 0.9297, 0.6483, 0.6904], ["Si", 0.3856, 0.8588, 0.9437], ["O", 0.1787, 0.5596, 0.8402], ["O", 0.5548, 0.9145, 0.534], ["Si", 0.7644, 0.735, 0.7488], ["O", 0.5985, 0.2069, 0.6038], ["Si", 0.6624, 0.4069, 0.905], ["O", 0.642, 0.3902, 0.4927], ["O", 0.4625, 0.6681, 0.7591], ["Si", 0.1102, 0.6124, 0.6373], ["Si", 0.212, 0.3493, 0.7068], ["O", 0.9051, 0.0011, 0.7541], ["O", 0.4871, 0.3735, 0.5967], ["O", 0.9324, 0.832, 0.6656], ["O", 0.8481, 0.8391, 0.9092], ["O", 0.9697, 0.0548, 0.5728], ["Si", 0.2095, 0.5655, 0.7033], ["Si", 0.5802, 0.003, 0.9395], ["O", 0.9755, 0.7306, 0.9535], ["O", 0.4857, 0.055, 0.8473], ["Si", 0.8893, 0.9189, 0.7844], ["Mg", 0.2029, 0.9766, 0.6148], ["Si", 0.5791, 0.1117, 0.8678], ["Si", 0.7434, 0.1002, 0.6972], ["O", 0.2306, 0.1138, 0.7207], ["Si", 0.1679, 0.5543, 0.5568], ["O", 0.6884, 0.7959, 0.581], ["O", 0.1074, 0.0557, 0.793], ["O", 0.3187, 0.6074, 0.9459], ["O", 0.8622, 0.1429, 0.7004], ["O", 0.3425, 0.9396, 0.615], ["Mg", 0.3156, 0.6298, 0.6206], ["O", 0.4178, 0.9022, 0.4762], ["O", 0.3442, 0.6741, 0.5001], ["Si", 0.4408, 0.9429, 0.5178], ["O", 0.4957, 0.8156, 0.5916], ["Si", 0.3888, 0.5701, 0.7613], ["O", 0.0742, 0.421, 0.8031], ["Si", 0.6268, 0.6283, 0.9298], ["O", 0.2964, 0.5939, 0.7322], ["O", 0.9863, 0.4035, 0.4876], ["O", 0.8016, 0.6264, 0.7626], ["Si", 0.4828, 0.4219, 0.637], ["O", 0.6127, 0.6491, 0.6243], ["O", 0.5471, 0.3495, 0.794], ["O", 0.2724, 0.7328, 0.8292], ["Si", 0.3865, 0.6508, 0.9132], ["Si", 0.8055, 0.9223, 0.9416], ["O", 0.0233, 0.1036, 0.9033], ["O", 0.7915, 0.1478, 0.5949], ["O", 0.8011, 0.7056, 0.6364], ["Si", 0.6923, 0.7447, 0.6216], ["O", 0.3546, 0.9158, 0.8386], ["Si", 0.5391, 0.717, 0.73], ["O", 0.1744, 0.7947, 0.4938], ["Si", 0.6079, 0.2555, 0.8119], ["Si", 0.0993, 0.6959, 0.4975], ["O", 0.6508, 0.8296, 0.6497], ["O", 0.5219, 0.2999, 0.7244], ["Si", 0.0876, 0.324, 0.7763], ["Si", 0.3208, 0.0761, 0.6921], ["O", 0.657, 0.0156, 0.6184], ["Si", 0.9619, 0.3835, 0.8836], ["O", 0.8958, 0.0295, 0.6412], ["O", 0.0038, 0.8732, 0.7984], ["O", 0.5416, 0.3858, 0.9079], ["O", 0.6647, 0.9705, 0.7921], ["Si", 0.9976, 0.0347, 0.9383], ["Si", 0.4627, 0.3251, 0.9348], ["Mg", 0.848, 0.5994, 0.8129], ["O", 0.1733, 0.3213, 0.5078], ["O", 0.0298, 0.9155, 0.9328], ["O", 0.816, 0.4584, 0.8048], ["O", 0.8244, 0.4142, 0.9862], ["O", 0.1612, 0.2671, 0.6783], ["O", 0.1345, 0.3728, 0.7388], ["O", 0.602, 0.6165, 0.473], ["Si", 0.5636, 0.2943, 0.5752], ["O", 0.9808, 0.7259, 0.4958], ["O", 0.2134, 0.6346, 0.6643], ["Si", 0.9048, 0.1069, 0.6048], ["O", 0.1298, 0.6649, 0.5414], ["Si", 0.5807, 0.6075, 0.5173], ["Si", 0.9028, 0.8246, 0.4962], ["O", 0.9607, 0.8614, 0.5949], ["O", 0.1382, 0.1648, 0.8516], ["O", 0.5329, 0.2604, 0.9625], ["O", 0.0394, 0.5255, 0.655]]}, "definitions": "The barrier for holes is the channel's valence edge less the insulator's, and that for electrons is the insulator's conduction edge less the channel's. By our own rule, the glass's valence edge passes over one filled level for every 20 anions, which in oxides usually puts it 0.2 to 0.7 eV under the highest, and with nitrogen can put it further. Its conduction edge passes over up to as many empty levels that are spread over fewer than ten atoms.", "notes_on_the_results": {"caveats": ["The channel has next to no gap in this calculation, and any that the real one has would lower the barrier for electrons."]}, "run_times": ["r²SCAN and HSE06 on the channel's crystal in our DFT code (8 atoms): 59 s on 16 vCPUs (AMD EPYC).", "melt, quench and vibrations of the glass with PET-MAD, 6 runs (116 atoms): 1,085 to 1,237 s each on 4 vCPUs (Intel Xeon).", "r²SCAN relaxation of the glass in our DFT code, 6 runs (116 atoms): 180 to 485 s each on 16 vCPUs (AMD EPYC, Intel Xeon).", "levels of the glass in our DFT code, once with HSE06 and twice with dielectric-dependent PBE0, 6 runs (116 atoms): 208 to 313 s each on 16 vCPUs (AMD EPYC).", "melt and quench of the insulator on the channel with PET-MAD, 10 runs (303 atoms): 1,390 to 2,011 s each on 16 vCPUs (AMD EPYC).", "r²SCAN relaxation of the stack in our DFT code, 10 runs (303 atoms): 459 to 1,261 s each on 16 vCPUs (AMD EPYC, Intel Xeon)."]}